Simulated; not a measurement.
{"formula": "Pd5Zn2In", "space_group": "Pbam", "property": "Bader charges", "method": {"name": "r²SCAN, with Bader's analysis of the density", "program": "our DFT code", "known_error": "In our tests on over 100 crystals, our DFT code's and VASP's mean charges of an element differed by 0.01 e in the median, and by about 0.3 e at most, in perchlorates, where our DFT code's match a calculation with all the electrons."}, "notes": ["Sites are numbered by element in the order of the structure's list, and are given only where an element's atoms differ by 0.05 e or more.", "A Bader charge is not an oxidation state: in a salt it's usually smaller, and in an alloy it also counts how the atoms share the space.", "Our own script averages the atoms' charges, and gives any maximum of the density on a bond between two like atoms of a non-metal or metalloid to those atoms.", "Electrons between the atoms, as in an electride, count as an atom's unless the density has a maximum there."], "values": {"mean_charges_e": {"Pd": -0.35, "Zn": 0.52, "In": 0.72}, "charges_of_unlike_sites_e": {"Pd1": -0.37, "Pd2": -0.31, "Pd3": -0.38}, "mean_basin_volumes_Å3": {"Pd": 16.6, "Zn": 11.7, "In": 14.6}}, "structure": {"cell": {"a": 5.489, "b": 10.802, "c": 4.089}, "sites": [["Pd", "2a", 0, 0, 0], ["Pd", "4g", 0.0749, 0.2566, 0], ["Pd", "4h", 0.207, 0.6179, 0.5], ["Zn", "4h", 0.1799, 0.8611, 0.5], ["In", "2c", 0, 0.5, 0]], "relaxed_in": "r²SCAN", "starting_structure": "a calculated one from the Alexandria database"}, "ground_state": {"method": "r²SCAN", "program": "our DFT code", "energy_above_hull_meV_per_atom": 50, "magnetic_order": "none"}, "notes_on_the_results": {"notes": ["The remaining notes are on the crystal's structure and ground state.", "The crystal lies 50 meV per atom above another structure of this formula, one built by analogy with a form of Pd₅Zn₂Tl, in space group I4/mmm."]}, "run_times": {"this_property": ["Our DFT code, r²SCAN single point with Bader charges (16 atoms, 378 k-points): 34 s on 16 vCPUs (Intel Xeon)."]}}